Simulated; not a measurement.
{"formula": "GaAl3Sb4", "space_group": "P-43m", "property": "surface energy and band edges", "of": {"face": "(1 1 0)", "terminations": ["GaAlSb2, with Al2Sb2 at 2.17 Å beneath it as cut", "Al2Sb2, with GaAlSb2 at 2.17 Å beneath it as cut"]}, "method": {"name": "r²SCAN+rVV10 on a slab, with HSE06 for the band edges that are marked so", "program": "dft", "known_error": "In our tests on ten faces, ionisation energies were on average 0.4 eV off in HSE06 and 0.8 in r²SCAN, and up to 1.1 and 1.7 too low (MgO), and seven faces' affinities 0.3 and 0.4 eV off on average, and up to 0.9 and 1.2; the surface energy is untested."}, "notes": ["The cut breaks 5.6 Al–Sb (2.66 Å) and 1.9 Ga–Sb (2.65 Å) bonds per nm², for the two new faces together.", "The slab's two sides differ, so its energy and stress are their means, and any pair of numbers is in the order of the terminations.", "The slab is bare and stoichiometric. A learned potential (PET-OMat) chose its cut and starting positions, from which r²SCAN+rVV10 relaxed it, with its middle held. A reconstruction may have been missed.", "The remaining notes are on the crystal's structure and ground state.", "Without spin–orbit coupling, a narrow gap in r²SCAN+rVV10 of a compound of Sb, Te, Hg or Tl can be too wide as well as too narrow.", "With spin–orbit coupling a gap in r²SCAN+rVV10 is usually too narrow, so it needn't be nearer the real one than the gap without."], "values": {"mean_surface_energy_J_per_m2": 0.75, "ionisation_energy_eV": [5.0, 4.97], "electron_affinity_eV": [4.23, 4.2], "ionisation_energy_hse06_eV": [5.14, 5.12], "electron_affinity_hse06_eV": [4.01, 3.99], "mean_tensile_surface_stress_averaged_over_directions_N_per_m": 0.5, "outer_atoms_move_out_from_slab_middle_A": [{"Sb": 0.27, "Ga": -0.53, "Al": -0.53}, {"Sb": 0.27, "Al": -0.51}]}, "structure": {"cell": {"a": 6.146}, "sites": [["Ga", "1a", 0, 0, 0], ["Al", "3c", 0, 0.5, 0.5], ["Sb", "4e", 0.2494, 0.2494, 0.2494]], "relaxed_in": "r²SCAN+rVV10", "starting_structure": "an ordered model of a disordered alloy, made by putting other elements into a structure from the Materials Project or the Crystallography Open Database and relaxing it with the learned potential PET-OMat", "slab": {"atoms": 40, "thickness_A": 21.7, "surface_cell": {"a": 6.15, "b": 8.69, "gamma": 90.0}}}, "ground_state": {"method": "r²SCAN+rVV10", "program": "dft", "energy_above_hull_meV_per_atom": 2, "magnetic_order": "none"}, "notes_on_the_results": {"notes": ["The values leave out spin–orbit coupling, which takes the crystal's gap from 0.77 to 0.56 eV, and can move both band edges."]}, "run_times": {"this_property": ["The learned potential PET-OMat, first guess at the structure, which DFT may not use (8 atoms): 8 s on 4 vCPUs (AMD EPYC).", "The learned potential PET-OMat, screening and relaxations of candidate slabs, 3 runs (at most 128 atoms): from 64 s (1 face) to 2.5 min (9 faces) on 16 vCPUs (Intel Xeon), summing to 4.9 min.", "r²SCAN+rVV10 single point, 18 runs: from 15 s (24 atoms, 20 k-points, cell with vacuum) to 2.1 min (48 atoms, 36 k-points, cell with vacuum) on 16 vCPUs (AMD EPYC), summing to 15 min.", "r²SCAN+rVV10 single point, 6 runs: from 12 s (8 atoms, 160 k-points) to 47 s (8 atoms, 864 k-points) on 4 vCPUs (AMD EPYC), summing to 2.4 min.", "r²SCAN+rVV10 relaxation in a fixed cell, 8 runs (cell with vacuum): from 19 s (24 atoms, 12 k-points, 4 steps) to 3.0 min (64 atoms, 4 k-points, 18 steps) on 16 vCPUs (AMD EPYC), summing to 11 min.", "r²SCAN+rVV10 single point with band energies, 4 runs (cell with vacuum): from 60 s (40 atoms, 20 k-points, bands at 16 k-points) to 3.7 min (96 atoms, 9 k-points, bands at 12 k-points) on 16 vCPUs (AMD EPYC), summing to 9.1 min.", "r²SCAN+rVV10 single point with band energies, 2 runs (8 atoms, bands at 1 k-point): 6 s (54 k-points) and 7 s (5×5×5 k-mesh) on 4 vCPUs (AMD EPYC).", "HSE06 single point (8 atoms, 54 k-points): 10 s on 16 vCPUs (AMD EPYC).", "HSE06 single point, 3 runs (6 k-points, cell with vacuum): from 5.0 min (24 atoms) to 46 min (48 atoms) on 16 vCPUs (AMD EPYC), summing to 90 min.", "HSE06 single point (64 atoms, 4 k-points, cell with vacuum): 91 min on 32 vCPUs (Intel Xeon).", "Together these used 83 vCPU-hours.", "These runs were for 6 cuts of its faces together."]}}